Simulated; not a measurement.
{"series": "XPS lines: the dangling bond left at site 170 in a stack of Si₃N₄ on the polar faces of Al₀.₂₅Ga₀.₇₅N, and in stacks of the same bonding, by the channel's share of Al", "what_changes": "the channel's share of Al. The atom with the hole differs too, as each member says", "about": "These values are gathered from the members' own records, and the series may have further members that aren't given here. A pair of members is compared in the methods that have both. The methods disagree on it if two put it in opposite orders, each by more than any stated margin, and it's otherwise too close to tell if one is within that margin. Signs are counted likewise. A percentage is null where the mean size is within the margin. Agreement between methods doesn't show that they're right.", "quantities": [{"quantity": "the change that the defect makes in an atom's N 1s binding energy, in eV, with the defect in charge −1", "methods_and_checks": [{"for": ["0%: a dangling bond on N, backed by two Si (built at H170), 3.2 Å into the amorphous Si₃N₄ from interface 1: N169, 0.0 Å from the defect's centre, with bonds to three Si", "0%: a dangling bond on N, backed by two Si (built at H170), 3.2 Å into the amorphous Si₃N₄ from interface 1: N264, 2.8 Å from the defect's centre, with bonds to three Si"], "about": "XPS binding energies by ΔSCF in VASP 6.6.1, with plane waves to 420 eV and PAW potentials, in the screened hybrid HSE06, the meta-GGA r²SCAN and the GGA PBEsol, each self-consistent. A binding energy is the total energy with one core electron taken from one atom, less the ground state's, with the atoms held. The valence electrons relax about the hole. The hole is spherical and has no spin, and the other core electrons are frozen, so there are no multiplets, spin–orbit splittings, satellites or widths. The structures were relaxed beforehand in our DFT code's HSE06. The runs have the one k-point (¼, ¼, ¼). The electron leaves the cell, and the hole's periodic images are removed by this study's own solution of Komsa and Pasquarello's model, with the layers' calculated optical permittivities. That leaves a lone hole at its nearest interface, with the thick layer on each side going on for ever, and with any layer of under 8.5 Å between them as it is. No layer has free carriers. The defect has the lowest form that a search found near its site, from starts that were built by rule or proposed by learned potentials. It's named as it was built, and its bonds show what it became. Only a few of the added and near atoms have a hole. Most near ones were picked for a bond to an added atom or for the largest change of their potential in our DFT code, so they aren't typical. Each charge has the spin that a search for lower electronic states found in our DFT code, and keeps it with the hole. Of the charges that stayed at the defect, those given are up to three that HSE06 has lowest as the Fermi level crosses the gap of GaN, with the one at its top, and the neutral one of a bare O vacancy. None under −4 was tried, and those over +4 only for some impurities and added protons. The defect's own images are removed by that model too, with static permittivities, and its cell is lined up with the clean stack at the far atoms. Each binding energy is calculated as a difference from the same line in a gas, and put on an absolute scale by the measured N 1s at 405.56 eV in NH₃ (as given in Huang, J. Chem. Theory Comput., 20, 7990, 2024). A shift uses no measured value. The valence edge of GaN is its bulk's, at the layer's middle in the clean stack, in each functional's own bands, and a crystal's includes spin–orbit coupling. Its distance from this cell's last filled level is our DFT code's, with r²SCAN's for PBEsol. A measurement from the Fermi level is higher by that level's height over the edge. Against measurements, this study's HSE06 values (r²SCAN's at metals) were off on average by 0.32 eV (28.4%) in 55 shifts of atoms at interfaces or defects (with the right sign in 50 of the 51 of 0.3 eV or more), 0.33 eV (12.1%) in 16 shifts between layers (with the right sign in 16 of the 16 of 0.3 eV or more) and 0.42 eV (42% of a typical shift of 1 eV) in 38 lines counted from another element's or from a metal's Fermi level. Our marks are 25% with nine right signs in ten for each of the first two groups, and 0.5 eV for the third. By those, the first misses. Without GeO₂'s values, whose miss led us to change Ge's PAW file, the first group was 0.29 eV (26.6%) off, and the first misses. 49 more measured values have no calculated one. A measured peak's assignment to a bonding is itself often inferred, and some were measured on another shell, as Ga's and Ge's 3d. As a test of the frozen core, HSE06's shifts between gas molecules were set against all-electron ΔSCF in PySCF: N 1s was, on average over 5 shifts, 0.07 eV (2%) off. Each value is one atom's, in one small model, and atoms of one bonding differ by a few tenths of an eV in a glass. The core is frozen but for the hole."}, {"for": ["25%: a dangling bond on N, backed by two Si (built at H170), 3.2 Å into the amorphous Si₃N₄ from interface 1: N169, 0.0 Å from the defect's centre, with bonds to three Si", "25%: a dangling bond on N, backed by two Si (built at H170), 3.2 Å into the amorphous Si₃N₄ from interface 1: N264, 2.8 Å from the defect's centre, with bonds to three Si"], "about": "XPS binding energies by ΔSCF in VASP 6.6.1, with plane waves to 420 eV and PAW potentials, in the screened hybrid HSE06, the meta-GGA r²SCAN and the GGA PBEsol, each self-consistent. A binding energy is the total energy with one core electron taken from one atom, less the ground state's, with the atoms held. The valence electrons relax about the hole. The hole is spherical and has no spin, and the other core electrons are frozen, so there are no multiplets, spin–orbit splittings, satellites or widths. The structures were relaxed beforehand in our DFT code's HSE06. The runs have the one k-point (¼, ¼, ¼). The electron leaves the cell, and the hole's periodic images are removed by this study's own solution of Komsa and Pasquarello's model, with the layers' calculated optical permittivities. That leaves a lone hole at its nearest interface, with the thick layer on each side going on for ever, and with any layer of under 8.5 Å between them as it is. No layer has free carriers. The defect has the lowest form that a search found near its site, from starts that were built by rule or proposed by learned potentials. It's named as it was built, and its bonds show what it became. Only a few of the added and near atoms have a hole. Most near ones were picked for a bond to an added atom or for the largest change of their potential in our DFT code, so they aren't typical. Each charge has the spin that a search for lower electronic states found in our DFT code, and keeps it with the hole. Of the charges that stayed at the defect, those given are up to three that HSE06 has lowest as the Fermi level crosses the gap of Al₀.₂₅Ga₀.₇₅N, with the one at its top, and the neutral one of a bare O vacancy. None under −4 was tried, and those over +4 only for some impurities and added protons. The defect's own images are removed by that model too, with static permittivities, and its cell is lined up with the clean stack at the far atoms. Each binding energy is calculated as a difference from the same line in a gas, and put on an absolute scale by the measured N 1s at 405.56 eV in NH₃ (as given in Huang, J. Chem. Theory Comput., 20, 7990, 2024). A shift uses no measured value. The valence edge of Al₀.₂₅Ga₀.₇₅N is its bulk's, at the layer's middle in the clean stack, in each functional's own bands, and a crystal's includes spin–orbit coupling. Its distance from this cell's last filled level is our DFT code's, with r²SCAN's for PBEsol. A measurement from the Fermi level is higher by that level's height over the edge. Against measurements, this study's HSE06 values (r²SCAN's at metals) were off on average by 0.32 eV (28.4%) in 55 shifts of atoms at interfaces or defects (with the right sign in 50 of the 51 of 0.3 eV or more), 0.33 eV (12.1%) in 16 shifts between layers (with the right sign in 16 of the 16 of 0.3 eV or more) and 0.42 eV (42% of a typical shift of 1 eV) in 38 lines counted from another element's or from a metal's Fermi level. Our marks are 25% with nine right signs in ten for each of the first two groups, and 0.5 eV for the third. By those, the first misses. Without GeO₂'s values, whose miss led us to change Ge's PAW file, the first group was 0.29 eV (26.6%) off, and the first misses. 49 more measured values have no calculated one. A measured peak's assignment to a bonding is itself often inferred, and some were measured on another shell, as Ga's and Ge's 3d. As a test of the frozen core, HSE06's shifts between gas molecules were set against all-electron ΔSCF in PySCF: N 1s was, on average over 5 shifts, 0.07 eV (2%) off. Each value is one atom's, in one small model, and atoms of one bonding differ by a few tenths of an eV in a glass. The core is frozen but for the hole."}], "members": [{"member": "0%: a dangling bond on N, backed by two Si (built at H170), 3.2 Å into the amorphous Si₃N₄ from interface 1: N169, 0.0 Å from the defect's centre, with bonds to three Si", "note": "With the defect in charge −1, the defect has rebonded, and left the site at which it was built.", "HSE06": -0.97, "r²SCAN": -0.99, "PBEsol": -0.88}, {"member": "0%: a dangling bond on N, backed by two Si (built at H170), 3.2 Å into the amorphous Si₃N₄ from interface 1: N264, 2.8 Å from the defect's centre, with bonds to three Si", "note": "With the defect in charge −1, the defect has rebonded, and left the site at which it was built.", "HSE06": -0.3, "r²SCAN": -0.29, "PBEsol": -0.28}, {"member": "25%: a dangling bond on N, backed by two Si (built at H170), 3.2 Å into the amorphous Si₃N₄ from interface 1: N169, 0.0 Å from the defect's centre, with bonds to three Si", "note": "With the defect in charge −1, the defect has rebonded, and left the site at which it was built.", "HSE06": -1.0, "r²SCAN": -1.03, "PBEsol": -0.92}, {"member": "25%: a dangling bond on N, backed by two Si (built at H170), 3.2 Å into the amorphous Si₃N₄ from interface 1: N264, 2.8 Å from the defect's centre, with bonds to three Si", "note": "With the defect in charge −1, the defect has rebonded, and left the site at which it was built.", "HSE06": -0.31, "r²SCAN": -0.3, "PBEsol": -0.29}], "agreement": {"margin": 0.1, "all methods": {"on_each_member's_sign": {"agree": 4, "disagree": 0}, "on_each_pair's_order": {"agree": 4, "disagree": 0, "too_close_to_tell": 2}}, "r²SCAN against HSE06": {"on_each_member's_sign": {"agree": 4, "disagree": 0}, "on_each_pair's_order": {"agree": 4, "disagree": 0, "too_close_to_tell": 2}, "mean_difference": -0.0075, "mean_absolute_difference_as_percent_of_the_mean_size": 2.7, "mean_absolute_difference_in_changes_between_members_as_percent_of_their_mean_size": 5.4}, "PBEsol against HSE06": {"on_each_member's_sign": {"agree": 4, "disagree": 0}, "on_each_pair's_order": {"agree": 4, "disagree": 0, "too_close_to_tell": 2}, "mean_difference": 0.0525, "mean_absolute_difference_as_percent_of_the_mean_size": 8.1, "mean_absolute_difference_in_changes_between_members_as_percent_of_their_mean_size": 9.8}}}, {"quantity": "the change that the defect makes in an atom's Si 2p binding energy, in eV, with the defect in charge −1", "methods_and_checks": [{"for": ["0%: a dangling bond on N, backed by two Si (built at H170), 3.2 Å into the amorphous Si₃N₄ from interface 1: Si231, 1.8 Å from the defect's centre, with bonds to four N"], "about": "XPS binding energies by ΔSCF in VASP 6.6.1, with plane waves to 420 eV and PAW potentials, in the screened hybrid HSE06, the meta-GGA r²SCAN and the GGA PBEsol, each self-consistent. A binding energy is the total energy with one core electron taken from one atom, less the ground state's, with the atoms held. The valence electrons relax about the hole. The hole is spherical and has no spin, and the other core electrons are frozen, so there are no multiplets, spin–orbit splittings, satellites or widths. The structures were relaxed beforehand in our DFT code's HSE06. The runs have the one k-point (¼, ¼, ¼). The electron leaves the cell, and the hole's periodic images are removed by this study's own solution of Komsa and Pasquarello's model, with the layers' calculated optical permittivities. That leaves a lone hole at its nearest interface, with the thick layer on each side going on for ever, and with any layer of under 8.5 Å between them as it is. No layer has free carriers. The defect has the lowest form that a search found near its site, from starts that were built by rule or proposed by learned potentials. It's named as it was built, and its bonds show what it became. Only a few of the added and near atoms have a hole. Most near ones were picked for a bond to an added atom or for the largest change of their potential in our DFT code, so they aren't typical. Each charge has the spin that a search for lower electronic states found in our DFT code, and keeps it with the hole. Of the charges that stayed at the defect, those given are up to three that HSE06 has lowest as the Fermi level crosses the gap of GaN, with the one at its top, and the neutral one of a bare O vacancy. None under −4 was tried, and those over +4 only for some impurities and added protons. The defect's own images are removed by that model too, with static permittivities, and its cell is lined up with the clean stack at the far atoms. Each binding energy is calculated as a difference from the same line in a gas, and put on an absolute scale by the measured Si 2p at 107.3 eV in SiH₄ (as given in Ozaki, arXiv:1607.05544, 2016). A shift uses no measured value. The valence edge of GaN is its bulk's, at the layer's middle in the clean stack, in each functional's own bands, and a crystal's includes spin–orbit coupling. Its distance from this cell's last filled level is our DFT code's, with r²SCAN's for PBEsol. A measurement from the Fermi level is higher by that level's height over the edge. Against measurements, this study's HSE06 values (r²SCAN's at metals) were off on average by 0.32 eV (28.4%) in 55 shifts of atoms at interfaces or defects (with the right sign in 50 of the 51 of 0.3 eV or more), 0.33 eV (12.1%) in 16 shifts between layers (with the right sign in 16 of the 16 of 0.3 eV or more) and 0.42 eV (42% of a typical shift of 1 eV) in 38 lines counted from another element's or from a metal's Fermi level. Our marks are 25% with nine right signs in ten for each of the first two groups, and 0.5 eV for the third. By those, the first misses. Without GeO₂'s values, whose miss led us to change Ge's PAW file, the first group was 0.29 eV (26.6%) off, and the first misses. 49 more measured values have no calculated one. A measured peak's assignment to a bonding is itself often inferred, and some were measured on another shell, as Ga's and Ge's 3d. Of the shifts in the first two groups, Si's 36 were 0.20 eV (10.8%) off. As a test of the frozen core, HSE06's shifts between gas molecules were set against all-electron ΔSCF in PySCF: Si 2p was, on average over 5 shifts, 0.26 eV (12%) too large. Each value is one atom's, in one small model, and atoms of one bonding differ by a few tenths of an eV in a glass. The core is frozen but for the hole."}, {"for": ["25%: a dangling bond on N, backed by two Si (built at H170), 3.2 Å into the amorphous Si₃N₄ from interface 1: Si231, 1.8 Å from the defect's centre, with bonds to four N"], "about": "XPS binding energies by ΔSCF in VASP 6.6.1, with plane waves to 420 eV and PAW potentials, in the screened hybrid HSE06, the meta-GGA r²SCAN and the GGA PBEsol, each self-consistent. A binding energy is the total energy with one core electron taken from one atom, less the ground state's, with the atoms held. The valence electrons relax about the hole. The hole is spherical and has no spin, and the other core electrons are frozen, so there are no multiplets, spin–orbit splittings, satellites or widths. The structures were relaxed beforehand in our DFT code's HSE06. The runs have the one k-point (¼, ¼, ¼). The electron leaves the cell, and the hole's periodic images are removed by this study's own solution of Komsa and Pasquarello's model, with the layers' calculated optical permittivities. That leaves a lone hole at its nearest interface, with the thick layer on each side going on for ever, and with any layer of under 8.5 Å between them as it is. No layer has free carriers. The defect has the lowest form that a search found near its site, from starts that were built by rule or proposed by learned potentials. It's named as it was built, and its bonds show what it became. Only a few of the added and near atoms have a hole. Most near ones were picked for a bond to an added atom or for the largest change of their potential in our DFT code, so they aren't typical. Each charge has the spin that a search for lower electronic states found in our DFT code, and keeps it with the hole. Of the charges that stayed at the defect, those given are up to three that HSE06 has lowest as the Fermi level crosses the gap of Al₀.₂₅Ga₀.₇₅N, with the one at its top, and the neutral one of a bare O vacancy. None under −4 was tried, and those over +4 only for some impurities and added protons. The defect's own images are removed by that model too, with static permittivities, and its cell is lined up with the clean stack at the far atoms. Each binding energy is calculated as a difference from the same line in a gas, and put on an absolute scale by the measured Si 2p at 107.3 eV in SiH₄ (as given in Ozaki, arXiv:1607.05544, 2016). A shift uses no measured value. The valence edge of Al₀.₂₅Ga₀.₇₅N is its bulk's, at the layer's middle in the clean stack, in each functional's own bands, and a crystal's includes spin–orbit coupling. Its distance from this cell's last filled level is our DFT code's, with r²SCAN's for PBEsol. A measurement from the Fermi level is higher by that level's height over the edge. Against measurements, this study's HSE06 values (r²SCAN's at metals) were off on average by 0.32 eV (28.4%) in 55 shifts of atoms at interfaces or defects (with the right sign in 50 of the 51 of 0.3 eV or more), 0.33 eV (12.1%) in 16 shifts between layers (with the right sign in 16 of the 16 of 0.3 eV or more) and 0.42 eV (42% of a typical shift of 1 eV) in 38 lines counted from another element's or from a metal's Fermi level. Our marks are 25% with nine right signs in ten for each of the first two groups, and 0.5 eV for the third. By those, the first misses. Without GeO₂'s values, whose miss led us to change Ge's PAW file, the first group was 0.29 eV (26.6%) off, and the first misses. 49 more measured values have no calculated one. A measured peak's assignment to a bonding is itself often inferred, and some were measured on another shell, as Ga's and Ge's 3d. Of the shifts in the first two groups, Si's 36 were 0.20 eV (10.8%) off. As a test of the frozen core, HSE06's shifts between gas molecules were set against all-electron ΔSCF in PySCF: Si 2p was, on average over 5 shifts, 0.26 eV (12%) too large. Each value is one atom's, in one small model, and atoms of one bonding differ by a few tenths of an eV in a glass. The core is frozen but for the hole."}], "members": [{"member": "0%: a dangling bond on N, backed by two Si (built at H170), 3.2 Å into the amorphous Si₃N₄ from interface 1: Si231, 1.8 Å from the defect's centre, with bonds to four N", "note": "With the defect in charge −1, the defect has rebonded, and left the site at which it was built.", "HSE06": -0.83, "r²SCAN": -0.8, "PBEsol": -0.77}, {"member": "25%: a dangling bond on N, backed by two Si (built at H170), 3.2 Å into the amorphous Si₃N₄ from interface 1: Si231, 1.8 Å from the defect's centre, with bonds to four N", "note": "With the defect in charge −1, the defect has rebonded, and left the site at which it was built.", "HSE06": -0.86, "r²SCAN": -0.83, "PBEsol": -0.8}], "agreement": {"margin": 0.1, "all methods": {"on_each_member's_sign": {"agree": 2, "disagree": 0}, "on_each_pair's_order": {"agree": 0, "disagree": 0, "too_close_to_tell": 1}}, "r²SCAN against HSE06": {"on_each_member's_sign": {"agree": 2, "disagree": 0}, "on_each_pair's_order": {"agree": 0, "disagree": 0, "too_close_to_tell": 1}, "mean_difference": 0.03, "mean_absolute_difference_as_percent_of_the_mean_size": 3.6, "mean_absolute_difference_in_changes_between_members_as_percent_of_their_mean_size": null}, "PBEsol against HSE06": {"on_each_member's_sign": {"agree": 2, "disagree": 0}, "on_each_pair's_order": {"agree": 0, "disagree": 0, "too_close_to_tell": 1}, "mean_difference": 0.06, "mean_absolute_difference_as_percent_of_the_mean_size": 7.1, "mean_absolute_difference_in_changes_between_members_as_percent_of_their_mean_size": null}}}, {"quantity": "the change that the defect makes in an atom's N 1s binding energy, in eV, with the defect in charge 0", "methods_and_checks": [{"for": ["0%: a dangling bond on N, backed by two Si (built at H170), 3.3 Å into the amorphous Si₃N₄ from interface 1: N264, 2.6 Å from the defect's centre, with bonds to three Si"], "about": "XPS binding energies by ΔSCF in VASP 6.6.1, with plane waves to 420 eV and PAW potentials, in the screened hybrid HSE06, the meta-GGA r²SCAN and the GGA PBEsol, each self-consistent. A binding energy is the total energy with one core electron taken from one atom, less the ground state's, with the atoms held. The valence electrons relax about the hole. The hole is spherical and has no spin, and the other core electrons are frozen, so there are no multiplets, spin–orbit splittings, satellites or widths. The structures were relaxed beforehand in our DFT code's HSE06. The runs have the one k-point (¼, ¼, ¼). The electron leaves the cell, and the hole's periodic images are removed by this study's own solution of Komsa and Pasquarello's model, with the layers' calculated optical permittivities. That leaves a lone hole at its nearest interface, with the thick layer on each side going on for ever, and with any layer of under 8.5 Å between them as it is. No layer has free carriers. The defect has the lowest form that a search found near its site, from starts that were built by rule or proposed by learned potentials. It's named as it was built, and its bonds show what it became. Only a few of the added and near atoms have a hole. Most near ones were picked for a bond to an added atom or for the largest change of their potential in our DFT code, so they aren't typical. Each charge has the spin that a search for lower electronic states found in our DFT code, and keeps it with the hole. Of the charges that stayed at the defect, those given are up to three that HSE06 has lowest as the Fermi level crosses the gap of GaN, with the one at its top, and the neutral one of a bare O vacancy. None under −4 was tried, and those over +4 only for some impurities and added protons. The defect's own images are removed by that model too, with static permittivities, and its cell is lined up with the clean stack at the far atoms. Each binding energy is calculated as a difference from the same line in a gas, and put on an absolute scale by the measured N 1s at 405.56 eV in NH₃ (as given in Huang, J. Chem. Theory Comput., 20, 7990, 2024). A shift uses no measured value. The valence edge of GaN is its bulk's, at the layer's middle in the clean stack, in each functional's own bands, and a crystal's includes spin–orbit coupling. Its distance from this cell's last filled level is our DFT code's, with r²SCAN's for PBEsol. A measurement from the Fermi level is higher by that level's height over the edge. Against measurements, this study's HSE06 values (r²SCAN's at metals) were off on average by 0.32 eV (28.4%) in 55 shifts of atoms at interfaces or defects (with the right sign in 50 of the 51 of 0.3 eV or more), 0.33 eV (12.1%) in 16 shifts between layers (with the right sign in 16 of the 16 of 0.3 eV or more) and 0.42 eV (42% of a typical shift of 1 eV) in 38 lines counted from another element's or from a metal's Fermi level. Our marks are 25% with nine right signs in ten for each of the first two groups, and 0.5 eV for the third. By those, the first misses. Without GeO₂'s values, whose miss led us to change Ge's PAW file, the first group was 0.29 eV (26.6%) off, and the first misses. 49 more measured values have no calculated one. A measured peak's assignment to a bonding is itself often inferred, and some were measured on another shell, as Ga's and Ge's 3d. As a test of the frozen core, HSE06's shifts between gas molecules were set against all-electron ΔSCF in PySCF: N 1s was, on average over 5 shifts, 0.07 eV (2%) off. Each value is one atom's, in one small model, and atoms of one bonding differ by a few tenths of an eV in a glass. The core is frozen but for the hole."}, {"for": ["25%: a dangling bond on N, backed by two Si (built at H170), 3.3 Å into the amorphous Si₃N₄ from interface 1: N264, 2.6 Å from the defect's centre, with bonds to three Si"], "about": "XPS binding energies by ΔSCF in VASP 6.6.1, with plane waves to 420 eV and PAW potentials, in the screened hybrid HSE06, the meta-GGA r²SCAN and the GGA PBEsol, each self-consistent. A binding energy is the total energy with one core electron taken from one atom, less the ground state's, with the atoms held. The valence electrons relax about the hole. The hole is spherical and has no spin, and the other core electrons are frozen, so there are no multiplets, spin–orbit splittings, satellites or widths. The structures were relaxed beforehand in our DFT code's HSE06. The runs have the one k-point (¼, ¼, ¼). The electron leaves the cell, and the hole's periodic images are removed by this study's own solution of Komsa and Pasquarello's model, with the layers' calculated optical permittivities. That leaves a lone hole at its nearest interface, with the thick layer on each side going on for ever, and with any layer of under 8.5 Å between them as it is. No layer has free carriers. The defect has the lowest form that a search found near its site, from starts that were built by rule or proposed by learned potentials. It's named as it was built, and its bonds show what it became. Only a few of the added and near atoms have a hole. Most near ones were picked for a bond to an added atom or for the largest change of their potential in our DFT code, so they aren't typical. Each charge has the spin that a search for lower electronic states found in our DFT code, and keeps it with the hole. Of the charges that stayed at the defect, those given are up to three that HSE06 has lowest as the Fermi level crosses the gap of Al₀.₂₅Ga₀.₇₅N, with the one at its top, and the neutral one of a bare O vacancy. None under −4 was tried, and those over +4 only for some impurities and added protons. The defect's own images are removed by that model too, with static permittivities, and its cell is lined up with the clean stack at the far atoms. Each binding energy is calculated as a difference from the same line in a gas, and put on an absolute scale by the measured N 1s at 405.56 eV in NH₃ (as given in Huang, J. Chem. Theory Comput., 20, 7990, 2024). A shift uses no measured value. The valence edge of Al₀.₂₅Ga₀.₇₅N is its bulk's, at the layer's middle in the clean stack, in each functional's own bands, and a crystal's includes spin–orbit coupling. Its distance from this cell's last filled level is our DFT code's, with r²SCAN's for PBEsol. A measurement from the Fermi level is higher by that level's height over the edge. Against measurements, this study's HSE06 values (r²SCAN's at metals) were off on average by 0.32 eV (28.4%) in 55 shifts of atoms at interfaces or defects (with the right sign in 50 of the 51 of 0.3 eV or more), 0.33 eV (12.1%) in 16 shifts between layers (with the right sign in 16 of the 16 of 0.3 eV or more) and 0.42 eV (42% of a typical shift of 1 eV) in 38 lines counted from another element's or from a metal's Fermi level. Our marks are 25% with nine right signs in ten for each of the first two groups, and 0.5 eV for the third. By those, the first misses. Without GeO₂'s values, whose miss led us to change Ge's PAW file, the first group was 0.29 eV (26.6%) off, and the first misses. 49 more measured values have no calculated one. A measured peak's assignment to a bonding is itself often inferred, and some were measured on another shell, as Ga's and Ge's 3d. As a test of the frozen core, HSE06's shifts between gas molecules were set against all-electron ΔSCF in PySCF: N 1s was, on average over 5 shifts, 0.07 eV (2%) off. Each value is one atom's, in one small model, and atoms of one bonding differ by a few tenths of an eV in a glass. The core is frozen but for the hole."}], "members": [{"member": "0%: a dangling bond on N, backed by two Si (built at H170), 3.3 Å into the amorphous Si₃N₄ from interface 1: N264, 2.6 Å from the defect's centre, with bonds to three Si", "HSE06": -0.05}, {"member": "25%: a dangling bond on N, backed by two Si (built at H170), 3.3 Å into the amorphous Si₃N₄ from interface 1: N264, 2.6 Å from the defect's centre, with bonds to three Si", "HSE06": -0.04, "r²SCAN": -0.06}]}, {"quantity": "the change that the defect makes in an atom's Si 2p binding energy, in eV, with the defect in charge 0", "methods_and_checks": [{"for": ["0%: a dangling bond on N, backed by two Si (built at H170), 3.3 Å into the amorphous Si₃N₄ from interface 1: Si231, 2.8 Å from the defect's centre, with bonds to four N"], "about": "XPS binding energies by ΔSCF in VASP 6.6.1, with plane waves to 420 eV and PAW potentials, in the screened hybrid HSE06, the meta-GGA r²SCAN and the GGA PBEsol, each self-consistent. A binding energy is the total energy with one core electron taken from one atom, less the ground state's, with the atoms held. The valence electrons relax about the hole. The hole is spherical and has no spin, and the other core electrons are frozen, so there are no multiplets, spin–orbit splittings, satellites or widths. The structures were relaxed beforehand in our DFT code's HSE06. The runs have the one k-point (¼, ¼, ¼). The electron leaves the cell, and the hole's periodic images are removed by this study's own solution of Komsa and Pasquarello's model, with the layers' calculated optical permittivities. That leaves a lone hole at its nearest interface, with the thick layer on each side going on for ever, and with any layer of under 8.5 Å between them as it is. No layer has free carriers. The defect has the lowest form that a search found near its site, from starts that were built by rule or proposed by learned potentials. It's named as it was built, and its bonds show what it became. Only a few of the added and near atoms have a hole. Most near ones were picked for a bond to an added atom or for the largest change of their potential in our DFT code, so they aren't typical. Each charge has the spin that a search for lower electronic states found in our DFT code, and keeps it with the hole. Of the charges that stayed at the defect, those given are up to three that HSE06 has lowest as the Fermi level crosses the gap of GaN, with the one at its top, and the neutral one of a bare O vacancy. None under −4 was tried, and those over +4 only for some impurities and added protons. The defect's own images are removed by that model too, with static permittivities, and its cell is lined up with the clean stack at the far atoms. Each binding energy is calculated as a difference from the same line in a gas, and put on an absolute scale by the measured Si 2p at 107.3 eV in SiH₄ (as given in Ozaki, arXiv:1607.05544, 2016). A shift uses no measured value. The valence edge of GaN is its bulk's, at the layer's middle in the clean stack, in each functional's own bands, and a crystal's includes spin–orbit coupling. Its distance from this cell's last filled level is our DFT code's, with r²SCAN's for PBEsol. A measurement from the Fermi level is higher by that level's height over the edge. Against measurements, this study's HSE06 values (r²SCAN's at metals) were off on average by 0.32 eV (28.4%) in 55 shifts of atoms at interfaces or defects (with the right sign in 50 of the 51 of 0.3 eV or more), 0.33 eV (12.1%) in 16 shifts between layers (with the right sign in 16 of the 16 of 0.3 eV or more) and 0.42 eV (42% of a typical shift of 1 eV) in 38 lines counted from another element's or from a metal's Fermi level. Our marks are 25% with nine right signs in ten for each of the first two groups, and 0.5 eV for the third. By those, the first misses. Without GeO₂'s values, whose miss led us to change Ge's PAW file, the first group was 0.29 eV (26.6%) off, and the first misses. 49 more measured values have no calculated one. A measured peak's assignment to a bonding is itself often inferred, and some were measured on another shell, as Ga's and Ge's 3d. Of the shifts in the first two groups, Si's 36 were 0.20 eV (10.8%) off. As a test of the frozen core, HSE06's shifts between gas molecules were set against all-electron ΔSCF in PySCF: Si 2p was, on average over 5 shifts, 0.26 eV (12%) too large. Each value is one atom's, in one small model, and atoms of one bonding differ by a few tenths of an eV in a glass. The core is frozen but for the hole."}, {"for": ["25%: a dangling bond on N, backed by two Si (built at H170), 3.3 Å into the amorphous Si₃N₄ from interface 1: Si231, 2.8 Å from the defect's centre, with bonds to four N"], "about": "XPS binding energies by ΔSCF in VASP 6.6.1, with plane waves to 420 eV and PAW potentials, in the screened hybrid HSE06, the meta-GGA r²SCAN and the GGA PBEsol, each self-consistent. A binding energy is the total energy with one core electron taken from one atom, less the ground state's, with the atoms held. The valence electrons relax about the hole. The hole is spherical and has no spin, and the other core electrons are frozen, so there are no multiplets, spin–orbit splittings, satellites or widths. The structures were relaxed beforehand in our DFT code's HSE06. The runs have the one k-point (¼, ¼, ¼). The electron leaves the cell, and the hole's periodic images are removed by this study's own solution of Komsa and Pasquarello's model, with the layers' calculated optical permittivities. That leaves a lone hole at its nearest interface, with the thick layer on each side going on for ever, and with any layer of under 8.5 Å between them as it is. No layer has free carriers. The defect has the lowest form that a search found near its site, from starts that were built by rule or proposed by learned potentials. It's named as it was built, and its bonds show what it became. Only a few of the added and near atoms have a hole. Most near ones were picked for a bond to an added atom or for the largest change of their potential in our DFT code, so they aren't typical. Each charge has the spin that a search for lower electronic states found in our DFT code, and keeps it with the hole. Of the charges that stayed at the defect, those given are up to three that HSE06 has lowest as the Fermi level crosses the gap of Al₀.₂₅Ga₀.₇₅N, with the one at its top, and the neutral one of a bare O vacancy. None under −4 was tried, and those over +4 only for some impurities and added protons. The defect's own images are removed by that model too, with static permittivities, and its cell is lined up with the clean stack at the far atoms. Each binding energy is calculated as a difference from the same line in a gas, and put on an absolute scale by the measured Si 2p at 107.3 eV in SiH₄ (as given in Ozaki, arXiv:1607.05544, 2016). A shift uses no measured value. The valence edge of Al₀.₂₅Ga₀.₇₅N is its bulk's, at the layer's middle in the clean stack, in each functional's own bands, and a crystal's includes spin–orbit coupling. Its distance from this cell's last filled level is our DFT code's, with r²SCAN's for PBEsol. A measurement from the Fermi level is higher by that level's height over the edge. Against measurements, this study's HSE06 values (r²SCAN's at metals) were off on average by 0.32 eV (28.4%) in 55 shifts of atoms at interfaces or defects (with the right sign in 50 of the 51 of 0.3 eV or more), 0.33 eV (12.1%) in 16 shifts between layers (with the right sign in 16 of the 16 of 0.3 eV or more) and 0.42 eV (42% of a typical shift of 1 eV) in 38 lines counted from another element's or from a metal's Fermi level. Our marks are 25% with nine right signs in ten for each of the first two groups, and 0.5 eV for the third. By those, the first misses. Without GeO₂'s values, whose miss led us to change Ge's PAW file, the first group was 0.29 eV (26.6%) off, and the first misses. 49 more measured values have no calculated one. A measured peak's assignment to a bonding is itself often inferred, and some were measured on another shell, as Ga's and Ge's 3d. Of the shifts in the first two groups, Si's 36 were 0.20 eV (10.8%) off. As a test of the frozen core, HSE06's shifts between gas molecules were set against all-electron ΔSCF in PySCF: Si 2p was, on average over 5 shifts, 0.26 eV (12%) too large. Each value is one atom's, in one small model, and atoms of one bonding differ by a few tenths of an eV in a glass. The core is frozen but for the hole."}], "members": [{"member": "0%: a dangling bond on N, backed by two Si (built at H170), 3.3 Å into the amorphous Si₃N₄ from interface 1: Si231, 2.8 Å from the defect's centre, with bonds to four N", "HSE06": 0.03, "r²SCAN": -0.01}, {"member": "25%: a dangling bond on N, backed by two Si (built at H170), 3.3 Å into the amorphous Si₃N₄ from interface 1: Si231, 2.8 Å from the defect's centre, with bonds to four N", "HSE06": 0.03, "r²SCAN": 0.0}], "agreement": {"margin": 0.1, "r²SCAN against HSE06": {"on_each_member's_sign": {"agree": 0, "disagree": 0, "too_close_to_tell": 2}, "on_each_pair's_order": {"agree": 0, "disagree": 0, "too_close_to_tell": 1}, "mean_difference": -0.035, "mean_absolute_difference_as_percent_of_the_mean_size": null, "mean_absolute_difference_in_changes_between_members_as_percent_of_their_mean_size": null}}}, {"quantity": "the change that the defect makes in an atom's N 1s binding energy, in eV, with the defect in charge +1", "methods_and_checks": [{"for": ["0%: a dangling bond on N, backed by two Si (built at H170), 3.6 Å into the amorphous Si₃N₄ from interface 1: N169, 0.0 Å from the defect's centre, with bonds to two Si and one N", "0%: a dangling bond on N, backed by two Si (built at H170), 3.6 Å into the amorphous Si₃N₄ from interface 1: N264, 1.6 Å from the defect's centre, with bonds to three Si and one N"], "about": "XPS binding energies by ΔSCF in VASP 6.6.1, with plane waves to 420 eV and PAW potentials, in the screened hybrid HSE06, the meta-GGA r²SCAN and the GGA PBEsol, each self-consistent. A binding energy is the total energy with one core electron taken from one atom, less the ground state's, with the atoms held. The valence electrons relax about the hole. The hole is spherical and has no spin, and the other core electrons are frozen, so there are no multiplets, spin–orbit splittings, satellites or widths. The structures were relaxed beforehand in our DFT code's HSE06. The runs have the one k-point (¼, ¼, ¼). The electron leaves the cell, and the hole's periodic images are removed by this study's own solution of Komsa and Pasquarello's model, with the layers' calculated optical permittivities. That leaves a lone hole at its nearest interface, with the thick layer on each side going on for ever, and with any layer of under 8.5 Å between them as it is. No layer has free carriers. The defect has the lowest form that a search found near its site, from starts that were built by rule or proposed by learned potentials. It's named as it was built, and its bonds show what it became. Only a few of the added and near atoms have a hole. Most near ones were picked for a bond to an added atom or for the largest change of their potential in our DFT code, so they aren't typical. Each charge has the spin that a search for lower electronic states found in our DFT code, and keeps it with the hole. Of the charges that stayed at the defect, those given are up to three that HSE06 has lowest as the Fermi level crosses the gap of GaN, with the one at its top, and the neutral one of a bare O vacancy. None under −4 was tried, and those over +4 only for some impurities and added protons. The defect's own images are removed by that model too, with static permittivities, and its cell is lined up with the clean stack at the far atoms. Each binding energy is calculated as a difference from the same line in a gas, and put on an absolute scale by the measured N 1s at 405.56 eV in NH₃ (as given in Huang, J. Chem. Theory Comput., 20, 7990, 2024). A shift uses no measured value. The valence edge of GaN is its bulk's, at the layer's middle in the clean stack, in each functional's own bands, and a crystal's includes spin–orbit coupling. Its distance from this cell's last filled level is our DFT code's, with r²SCAN's for PBEsol. A measurement from the Fermi level is higher by that level's height over the edge. Against measurements, this study's HSE06 values (r²SCAN's at metals) were off on average by 0.32 eV (28.4%) in 55 shifts of atoms at interfaces or defects (with the right sign in 50 of the 51 of 0.3 eV or more), 0.33 eV (12.1%) in 16 shifts between layers (with the right sign in 16 of the 16 of 0.3 eV or more) and 0.42 eV (42% of a typical shift of 1 eV) in 38 lines counted from another element's or from a metal's Fermi level. Our marks are 25% with nine right signs in ten for each of the first two groups, and 0.5 eV for the third. By those, the first misses. Without GeO₂'s values, whose miss led us to change Ge's PAW file, the first group was 0.29 eV (26.6%) off, and the first misses. 49 more measured values have no calculated one. A measured peak's assignment to a bonding is itself often inferred, and some were measured on another shell, as Ga's and Ge's 3d. As a test of the frozen core, HSE06's shifts between gas molecules were set against all-electron ΔSCF in PySCF: N 1s was, on average over 5 shifts, 0.07 eV (2%) off. Each value is one atom's, in one small model, and atoms of one bonding differ by a few tenths of an eV in a glass. The core is frozen but for the hole."}, {"for": ["25%: a dangling bond on N, backed by two Si (built at H170), 3.5 Å into the amorphous Si₃N₄ from interface 1: N169, 0.0 Å from the defect's centre, with bonds to two Si and one N", "25%: a dangling bond on N, backed by two Si (built at H170), 3.5 Å into the amorphous Si₃N₄ from interface 1: N264, 1.6 Å from the defect's centre, with bonds to three Si and one N"], "about": "XPS binding energies by ΔSCF in VASP 6.6.1, with plane waves to 420 eV and PAW potentials, in the screened hybrid HSE06, the meta-GGA r²SCAN and the GGA PBEsol, each self-consistent. A binding energy is the total energy with one core electron taken from one atom, less the ground state's, with the atoms held. The valence electrons relax about the hole. The hole is spherical and has no spin, and the other core electrons are frozen, so there are no multiplets, spin–orbit splittings, satellites or widths. The structures were relaxed beforehand in our DFT code's HSE06. The runs have the one k-point (¼, ¼, ¼). The electron leaves the cell, and the hole's periodic images are removed by this study's own solution of Komsa and Pasquarello's model, with the layers' calculated optical permittivities. That leaves a lone hole at its nearest interface, with the thick layer on each side going on for ever, and with any layer of under 8.5 Å between them as it is. No layer has free carriers. The defect has the lowest form that a search found near its site, from starts that were built by rule or proposed by learned potentials. It's named as it was built, and its bonds show what it became. Only a few of the added and near atoms have a hole. Most near ones were picked for a bond to an added atom or for the largest change of their potential in our DFT code, so they aren't typical. Each charge has the spin that a search for lower electronic states found in our DFT code, and keeps it with the hole. Of the charges that stayed at the defect, those given are up to three that HSE06 has lowest as the Fermi level crosses the gap of Al₀.₂₅Ga₀.₇₅N, with the one at its top, and the neutral one of a bare O vacancy. None under −4 was tried, and those over +4 only for some impurities and added protons. The defect's own images are removed by that model too, with static permittivities, and its cell is lined up with the clean stack at the far atoms. Each binding energy is calculated as a difference from the same line in a gas, and put on an absolute scale by the measured N 1s at 405.56 eV in NH₃ (as given in Huang, J. Chem. Theory Comput., 20, 7990, 2024). A shift uses no measured value. The valence edge of Al₀.₂₅Ga₀.₇₅N is its bulk's, at the layer's middle in the clean stack, in each functional's own bands, and a crystal's includes spin–orbit coupling. Its distance from this cell's last filled level is our DFT code's, with r²SCAN's for PBEsol. A measurement from the Fermi level is higher by that level's height over the edge. Against measurements, this study's HSE06 values (r²SCAN's at metals) were off on average by 0.32 eV (28.4%) in 55 shifts of atoms at interfaces or defects (with the right sign in 50 of the 51 of 0.3 eV or more), 0.33 eV (12.1%) in 16 shifts between layers (with the right sign in 16 of the 16 of 0.3 eV or more) and 0.42 eV (42% of a typical shift of 1 eV) in 38 lines counted from another element's or from a metal's Fermi level. Our marks are 25% with nine right signs in ten for each of the first two groups, and 0.5 eV for the third. By those, the first misses. Without GeO₂'s values, whose miss led us to change Ge's PAW file, the first group was 0.29 eV (26.6%) off, and the first misses. 49 more measured values have no calculated one. A measured peak's assignment to a bonding is itself often inferred, and some were measured on another shell, as Ga's and Ge's 3d. As a test of the frozen core, HSE06's shifts between gas molecules were set against all-electron ΔSCF in PySCF: N 1s was, on average over 5 shifts, 0.07 eV (2%) off. Each value is one atom's, in one small model, and atoms of one bonding differ by a few tenths of an eV in a glass. The core is frozen but for the hole."}], "members": [{"member": "0%: a dangling bond on N, backed by two Si (built at H170), 3.6 Å into the amorphous Si₃N₄ from interface 1: N169, 0.0 Å from the defect's centre, with bonds to two Si and one N", "HSE06": 1.31, "r²SCAN": 1.12, "PBEsol": 1.09}, {"member": "0%: a dangling bond on N, backed by two Si (built at H170), 3.6 Å into the amorphous Si₃N₄ from interface 1: N264, 1.6 Å from the defect's centre, with bonds to three Si and one N", "HSE06": 2.85, "r²SCAN": 2.69, "PBEsol": 2.57}, {"member": "25%: a dangling bond on N, backed by two Si (built at H170), 3.5 Å into the amorphous Si₃N₄ from interface 1: N169, 0.0 Å from the defect's centre, with bonds to two Si and one N", "HSE06": 1.33, "r²SCAN": 1.15, "PBEsol": 1.13}, {"member": "25%: a dangling bond on N, backed by two Si (built at H170), 3.5 Å into the amorphous Si₃N₄ from interface 1: N264, 1.6 Å from the defect's centre, with bonds to three Si and one N", "HSE06": 2.87, "r²SCAN": 2.73, "PBEsol": 2.61}], "agreement": {"margin": 0.1, "all methods": {"on_each_member's_sign": {"agree": 4, "disagree": 0}, "on_each_pair's_order": {"agree": 4, "disagree": 0, "too_close_to_tell": 2}}, "r²SCAN against HSE06": {"on_each_member's_sign": {"agree": 4, "disagree": 0}, "on_each_pair's_order": {"agree": 4, "disagree": 0, "too_close_to_tell": 2}, "mean_difference": -0.168, "mean_absolute_difference_as_percent_of_the_mean_size": 8.0, "mean_absolute_difference_in_changes_between_members_as_percent_of_their_mean_size": 2.7}, "PBEsol against HSE06": {"on_each_member's_sign": {"agree": 4, "disagree": 0}, "on_each_pair's_order": {"agree": 4, "disagree": 0, "too_close_to_tell": 2}, "mean_difference": -0.24, "mean_absolute_difference_as_percent_of_the_mean_size": 11.5, "mean_absolute_difference_in_changes_between_members_as_percent_of_their_mean_size": 4.5}}}, {"quantity": "the change that the defect makes in an atom's Si 2p binding energy, in eV, with the defect in charge +1", "methods_and_checks": [{"for": ["0%: a dangling bond on N, backed by two Si (built at H170), 3.6 Å into the amorphous Si₃N₄ from interface 1: Si231, 3.1 Å from the defect's centre, with bonds to four N"], "about": "XPS binding energies by ΔSCF in VASP 6.6.1, with plane waves to 420 eV and PAW potentials, in the screened hybrid HSE06, the meta-GGA r²SCAN and the GGA PBEsol, each self-consistent. A binding energy is the total energy with one core electron taken from one atom, less the ground state's, with the atoms held. The valence electrons relax about the hole. The hole is spherical and has no spin, and the other core electrons are frozen, so there are no multiplets, spin–orbit splittings, satellites or widths. The structures were relaxed beforehand in our DFT code's HSE06. The runs have the one k-point (¼, ¼, ¼). The electron leaves the cell, and the hole's periodic images are removed by this study's own solution of Komsa and Pasquarello's model, with the layers' calculated optical permittivities. That leaves a lone hole at its nearest interface, with the thick layer on each side going on for ever, and with any layer of under 8.5 Å between them as it is. No layer has free carriers. The defect has the lowest form that a search found near its site, from starts that were built by rule or proposed by learned potentials. It's named as it was built, and its bonds show what it became. Only a few of the added and near atoms have a hole. Most near ones were picked for a bond to an added atom or for the largest change of their potential in our DFT code, so they aren't typical. Each charge has the spin that a search for lower electronic states found in our DFT code, and keeps it with the hole. Of the charges that stayed at the defect, those given are up to three that HSE06 has lowest as the Fermi level crosses the gap of GaN, with the one at its top, and the neutral one of a bare O vacancy. None under −4 was tried, and those over +4 only for some impurities and added protons. The defect's own images are removed by that model too, with static permittivities, and its cell is lined up with the clean stack at the far atoms. Each binding energy is calculated as a difference from the same line in a gas, and put on an absolute scale by the measured Si 2p at 107.3 eV in SiH₄ (as given in Ozaki, arXiv:1607.05544, 2016). A shift uses no measured value. The valence edge of GaN is its bulk's, at the layer's middle in the clean stack, in each functional's own bands, and a crystal's includes spin–orbit coupling. Its distance from this cell's last filled level is our DFT code's, with r²SCAN's for PBEsol. A measurement from the Fermi level is higher by that level's height over the edge. Against measurements, this study's HSE06 values (r²SCAN's at metals) were off on average by 0.32 eV (28.4%) in 55 shifts of atoms at interfaces or defects (with the right sign in 50 of the 51 of 0.3 eV or more), 0.33 eV (12.1%) in 16 shifts between layers (with the right sign in 16 of the 16 of 0.3 eV or more) and 0.42 eV (42% of a typical shift of 1 eV) in 38 lines counted from another element's or from a metal's Fermi level. Our marks are 25% with nine right signs in ten for each of the first two groups, and 0.5 eV for the third. By those, the first misses. Without GeO₂'s values, whose miss led us to change Ge's PAW file, the first group was 0.29 eV (26.6%) off, and the first misses. 49 more measured values have no calculated one. A measured peak's assignment to a bonding is itself often inferred, and some were measured on another shell, as Ga's and Ge's 3d. Of the shifts in the first two groups, Si's 36 were 0.20 eV (10.8%) off. As a test of the frozen core, HSE06's shifts between gas molecules were set against all-electron ΔSCF in PySCF: Si 2p was, on average over 5 shifts, 0.26 eV (12%) too large. Each value is one atom's, in one small model, and atoms of one bonding differ by a few tenths of an eV in a glass. The core is frozen but for the hole."}, {"for": ["25%: a dangling bond on N, backed by two Si (built at H170), 3.5 Å into the amorphous Si₃N₄ from interface 1: Si231, 3.1 Å from the defect's centre, with bonds to four N"], "about": "XPS binding energies by ΔSCF in VASP 6.6.1, with plane waves to 420 eV and PAW potentials, in the screened hybrid HSE06, the meta-GGA r²SCAN and the GGA PBEsol, each self-consistent. A binding energy is the total energy with one core electron taken from one atom, less the ground state's, with the atoms held. The valence electrons relax about the hole. The hole is spherical and has no spin, and the other core electrons are frozen, so there are no multiplets, spin–orbit splittings, satellites or widths. The structures were relaxed beforehand in our DFT code's HSE06. The runs have the one k-point (¼, ¼, ¼). The electron leaves the cell, and the hole's periodic images are removed by this study's own solution of Komsa and Pasquarello's model, with the layers' calculated optical permittivities. That leaves a lone hole at its nearest interface, with the thick layer on each side going on for ever, and with any layer of under 8.5 Å between them as it is. No layer has free carriers. The defect has the lowest form that a search found near its site, from starts that were built by rule or proposed by learned potentials. It's named as it was built, and its bonds show what it became. Only a few of the added and near atoms have a hole. Most near ones were picked for a bond to an added atom or for the largest change of their potential in our DFT code, so they aren't typical. Each charge has the spin that a search for lower electronic states found in our DFT code, and keeps it with the hole. Of the charges that stayed at the defect, those given are up to three that HSE06 has lowest as the Fermi level crosses the gap of Al₀.₂₅Ga₀.₇₅N, with the one at its top, and the neutral one of a bare O vacancy. None under −4 was tried, and those over +4 only for some impurities and added protons. The defect's own images are removed by that model too, with static permittivities, and its cell is lined up with the clean stack at the far atoms. Each binding energy is calculated as a difference from the same line in a gas, and put on an absolute scale by the measured Si 2p at 107.3 eV in SiH₄ (as given in Ozaki, arXiv:1607.05544, 2016). A shift uses no measured value. The valence edge of Al₀.₂₅Ga₀.₇₅N is its bulk's, at the layer's middle in the clean stack, in each functional's own bands, and a crystal's includes spin–orbit coupling. Its distance from this cell's last filled level is our DFT code's, with r²SCAN's for PBEsol. A measurement from the Fermi level is higher by that level's height over the edge. Against measurements, this study's HSE06 values (r²SCAN's at metals) were off on average by 0.32 eV (28.4%) in 55 shifts of atoms at interfaces or defects (with the right sign in 50 of the 51 of 0.3 eV or more), 0.33 eV (12.1%) in 16 shifts between layers (with the right sign in 16 of the 16 of 0.3 eV or more) and 0.42 eV (42% of a typical shift of 1 eV) in 38 lines counted from another element's or from a metal's Fermi level. Our marks are 25% with nine right signs in ten for each of the first two groups, and 0.5 eV for the third. By those, the first misses. Without GeO₂'s values, whose miss led us to change Ge's PAW file, the first group was 0.29 eV (26.6%) off, and the first misses. 49 more measured values have no calculated one. A measured peak's assignment to a bonding is itself often inferred, and some were measured on another shell, as Ga's and Ge's 3d. Of the shifts in the first two groups, Si's 36 were 0.20 eV (10.8%) off. As a test of the frozen core, HSE06's shifts between gas molecules were set against all-electron ΔSCF in PySCF: Si 2p was, on average over 5 shifts, 0.26 eV (12%) too large. Each value is one atom's, in one small model, and atoms of one bonding differ by a few tenths of an eV in a glass. The core is frozen but for the hole."}], "members": [{"member": "0%: a dangling bond on N, backed by two Si (built at H170), 3.6 Å into the amorphous Si₃N₄ from interface 1: Si231, 3.1 Å from the defect's centre, with bonds to four N", "HSE06": 0.4, "r²SCAN": 0.38, "PBEsol": 0.35}, {"member": "25%: a dangling bond on N, backed by two Si (built at H170), 3.5 Å into the amorphous Si₃N₄ from interface 1: Si231, 3.1 Å from the defect's centre, with bonds to four N", "HSE06": 0.42, "r²SCAN": 0.4, "PBEsol": 0.37}], "agreement": {"margin": 0.1, "all methods": {"on_each_member's_sign": {"agree": 2, "disagree": 0}, "on_each_pair's_order": {"agree": 0, "disagree": 0, "too_close_to_tell": 1}}, "r²SCAN against HSE06": {"on_each_member's_sign": {"agree": 2, "disagree": 0}, "on_each_pair's_order": {"agree": 0, "disagree": 0, "too_close_to_tell": 1}, "mean_difference": -0.02, "mean_absolute_difference_as_percent_of_the_mean_size": 4.9, "mean_absolute_difference_in_changes_between_members_as_percent_of_their_mean_size": null}, "PBEsol against HSE06": {"on_each_member's_sign": {"agree": 2, "disagree": 0}, "on_each_pair's_order": {"agree": 0, "disagree": 0, "too_close_to_tell": 1}, "mean_difference": -0.05, "mean_absolute_difference_as_percent_of_the_mean_size": 12.2, "mean_absolute_difference_in_changes_between_members_as_percent_of_their_mean_size": null}}}]}